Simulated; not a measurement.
{"formula": "In3SnTe4", "space_group": "I4/mmm", "property": "orbital make-up of the electronic states", "method": {"name": "r²SCAN+rVV10, with Löwdin's projections of the states", "program": "our DFT code", "known_error": "In our tests on 61 crystals, our DFT code and VASP agreed within 0.05 eV on a centre and 1 point on a share nine times in ten, but another choice of orbitals often changes a share by 10 to 60% of itself, and typically moves a centre by 0.1 eV, or by 0.3 for an early metal's d and 0.7 for a metal's p."}, "notes": ["Our DFT code projects the states on free atoms' orbitals, made orthogonal by Löwdin's method, and our own script averages over energy, so counts and shares are approximate.", "A shell's centre is the mean energy of the middle 80% of its filled states, over all its element's atoms, and its marks are the means around their 10% and 90% points. Its count includes its share of the bonds, so a formally empty shell has one too.", "Energies are from the Fermi level, and states are counted down to −17 eV. A shell may have gaps between its marks, so its centre is a mean and needn't be a level. Weight in a distant band can pull a mark far out, and the centre too.", "Densities of states are of both spins, and are converged to about 5%, except beside narrow peaks and in dips. Those at the Fermi level are averaged over about 0.1 eV, so beside a steep edge they take in its tail.", "The rest of the states lies in shells that aren't named, such as most elements' outer s, or in no orbital, as between the atoms.", "These states are calculated without spin–orbit coupling, which would split In 5p, Sn 5p and Te 5p."], "values": {"filled_shells": {"In 5s": {"electrons_per_atom": 1.5, "centre_eV": -4.75, "lower_mark_eV": -8.3, "upper_mark_eV": -0.6}, "In 5p": {"electrons_per_atom": 1.6, "centre_eV": null, "lower_mark_eV": null, "upper_mark_eV": -1.3}, "Sn 5s": {"electrons_per_atom": 1.8, "centre_eV": -6.41, "lower_mark_eV": -9.6, "upper_mark_eV": -1.2}, "Sn 5p": {"electrons_per_atom": 2.0, "centre_eV": null, "lower_mark_eV": null, "upper_mark_eV": -1.1}, "Te 5s": {"electrons_per_atom": 1.7, "centre_eV": -11.63, "lower_mark_eV": -12.5, "upper_mark_eV": -7.8}, "Te 5p": {"electrons_per_atom": 4.2, "centre_eV": -3.25, "lower_mark_eV": -6.3, "upper_mark_eV": -1.3}}, "states_at_the_fermi_level_per_eV_per_atom": 0.39, "mean_states_per_eV_per_atom_in_ranges_from_the_fermi_level": {"−1.5 to 0 eV": 0.31, "−0.3 to 0 eV": 0.39, "0 to 0.3 eV": 0.49, "0 to 1.5 eV": 0.3}, "shares_at_the_fermi_level_percent": {"Te 5p": 41, "In 5s": 32, "In 5p": 14, "Sn 5p": 7, "Te 5s": 2, "Sn 5s": 2, "the rest": 3}, "states_at_the_fermi_level_per_eV_per_atom_of_its_element": {"In 5s": 0.34, "In 5p": 0.15, "Sn 5s": 0.049, "Sn 5p": 0.21, "Te 5s": 0.019, "Te 5p": 0.32}}, "structure": {"cell": {"a": 6.237, "c": 12.413}, "sites": [["In", "2a", 0, 0, 0], ["In", "4d", 0, 0.5, 0.25], ["Sn", "2b", 0, 0, 0.5], ["Te", "4c", 0, 0.5, 0], ["Te", "4e", 0, 0, 0.2487]], "relaxed_in": "r²SCAN+rVV10", "starting_structure": "a calculated one from the Alexandria database"}, "ground_state": {"method": "r²SCAN+rVV10", "program": "our DFT code", "energy_above_hull_meV_per_atom": 46, "magnetic_order": "none"}, "notes_on_the_results": {"notes": ["Part of In 5p lies far down, among the s bands, which pull its lower mark down to −12.0 eV, and can pull its centre too, which comes out at −4.92 eV, so neither is given as a value.", "Part of Sn 5p lies far down, among the s bands, which pull its lower mark down to −10.7 eV, and can pull its centre too, which comes out at −4.01 eV, so neither is given as a value.", "Within 1.5 eV of the Fermi level the density of states, per eV and atom and averaged over about 0.1 eV, is highest (0.53) at +0.25 eV. It stays above half of that from −1.13 to +0.83 eV. Within 1.5 eV of the Fermi level it is lowest (0.085) at +1.10 eV."]}, "run_times": {"this_property": ["Our DFT code, r²SCAN+rVV10 single point with density of states (8 atoms, 7×7×7 k-mesh, 12×12×12 k-mesh for the density of states): 22 s on 16 vCPUs (AMD EPYC)."]}}